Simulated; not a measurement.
{"formula": "UAl2", "space_group": "Fd-3m", "property": "surface energy and work function", "of": {"face": "(1 1 1)", "terminations": ["3 Al, with U at 1.69 Å beneath it as cut", "U, with Al at 0.56 Å beneath it as cut"]}, "method": {"name": "r²SCAN on a slab", "program": "dft", "known_error": "In our r²SCAN tests on four faces of Fe and Ni, work functions were 0.25 to 1.0 eV too low, and Fe's mean surface energy matched measurement; other magnets' are untested."}, "notes": ["The slab was started in the crystal's magnetic order, and no other was tried at the face.", "Its f electrons can settle in other orbitals than the crystal's, which isn't checked directly. In our tests that moved a metal's surface energy by about 0.1 J/m², and made an oxide's far too high.", "The surface stress is rough: in our test on one face of a metal, it went from 0.8 to 1.9 N/m with the mesh and the thickness.", "The moments are sizes, for each element's outermost atoms, however deep those lie. Each is within a sphere whose radius is about 0.4 of its atom's shortest bond, so a change in that bond at the face changes the value by that alone.", "The cut breaks 34.2 U–Al (3.23 Å), 11.4 Al–Al (2.75 Å) and 3.8 U–U (3.37 Å) bonds per nm², for the two new faces together.", "The slab's two sides differ, so its energy and stress are their means, and any pair of numbers is in the order of the terminations.", "The slab is bare and stoichiometric. A learned potential (PET-OMat) chose its cut and starting positions, from which r²SCAN relaxed it, with its middle held. A reconstruction may have been missed, and no other thickness was tried.", "The values leave out spin–orbit coupling.", "The remaining notes are on the crystal's structure and ground state.", "A partly filled 5f shell has several states in r²SCAN, and a calculation can end in one that is up to 0.1 eV per atom above the lowest, with another gap and another ranking of the magnetic orders. In our tests, r²SCAN's volumes for metals with moments on uranium ran from 4% too small to 7% too large.", "DFT can miss strong correlation in the 5f bands of uranium, so the real states at the Fermi level may be quite different.", "r²SCAN can give a metal moments that are too large, or that the real one lacks, and can choose the wrong order."], "caution": "Some of these results are doubtful; see the notes after them.", "structure": {"origin_choice": 2, "cell": {"a": 7.791}, "sites": [["U", "8a", 0.125, 0.125, 0.125], ["Al", "16d", 0.5, 0.5, 0.5]], "relaxed_in": "r²SCAN", "starting_structure": "a calculated one from the Materials Project", "slab": {"atoms": 18, "thickness_A": 13.5, "surface_cell": {"a": 5.51, "b": 5.51, "gamma": 120.0}}}, "values": {"mean_surface_energy_J_per_m2": 1.42, "work_function_eV": [4.44, 3.36], "mean_tensile_surface_stress_averaged_over_directions_N_per_m": 1.5, "outer_atoms_move_out_from_slab_middle_A": [{"Al": -0.09}, {"U": -0.21}], "moment_within_spheres_of_topmost_atoms_μB": [{"U": 2.4}, {"U": 2.5}], "their_moment_within_spheres_in_the_crystal_μB": [{"U": 2.43}, {"U": 2.43}]}, "ground_state": {"method": "r²SCAN", "program": "dft", "energy_above_hull_meV_per_atom": 0, "magnetic_order": "antiferromagnetic"}, "notes_on_the_results": {"notes": ["Those differ slightly, which adds to the error of any difference between the runs, and can by itself fail a check.", "The remaining notes are on the crystal's structure and ground state.", "The ground state's moments on uranium are the spins alone, without the orbital moments that spin–orbit coupling brings. The real moments on uranium, and their order, may be quite different, and in many such metals they vanish.", "Spin–orbit coupling takes the ground state's density of states at the Fermi level from 0.87 to 1.51 per eV per atom. So large a change may come from a sharp peak, and is then unreliable."]}, "run_times": {"this_property": ["The learned potential PET-OMat, first guess at the structure, which DFT may not use (6 atoms): 17 s on 4 vCPUs (Intel Xeon).", "The learned potential PET-OMat, screening and relaxations of candidate slabs, 3 runs (at most 96 atoms): from 49 s (1 face) to 2.3 min (7 faces) on 16 vCPUs, summing to 4.0 min.", "r²SCAN relaxation in a fixed cell, 3 runs (spin-polarised, cell with vacuum): from 2.3 min (18 atoms, 49 k-points, 4 steps) to 25 min (24 atoms, 35 k-points, 4 steps) on 16 vCPUs, summing to 35 min.", "r²SCAN relaxation in a fixed cell, 2 runs (spin-polarised, cell with vacuum): 25 min (24 atoms, 35 k-points, 4 steps) and 71 min (36 atoms, 28 k-points, 6 steps) on 32 vCPUs (AMD EPYC).", "r²SCAN single point, 4 runs (spin-polarised, cell with vacuum): from 2.5 min (18 atoms, 100 k-points) to 21 min (24 atoms, 70 k-points) on 16 vCPUs, summing to 41 min.", "r²SCAN single point (36 atoms, 50 k-points, spin-polarised, cell with vacuum): 72 min on 32 vCPUs (AMD EPYC).", "r²SCAN single point, 3 runs (6 atoms, spin-polarised): from 3.1 min (1,500 k-points) to 12 min (1,680 k-points) on 4 vCPUs (AMD EPYC), summing to 23 min.", "r²SCAN single point, 3 runs (spin-polarised): from 1.7 min (12 atoms, 833 k-points) to 4.7 min (36 atoms, 49 k-points, cell with vacuum) on 16 vCPUs (AMD EPYC), summing to 10 min.", "r²SCAN relaxation in a fixed cell (36 atoms, 25 k-points, spin-polarised, cell with vacuum, 9 steps): 5.4 min on 16 vCPUs (AMD EPYC).", "r²SCAN relaxation in a fixed cell, with its SCF unconverged, 3 runs (spin-polarised, cell with vacuum): from 8.7 min (24 atoms, 35 k-points) to 60 min (36 atoms, 28 k-points, 3 steps) on 16 vCPUs (Intel Xeon), summing to 88 min.", "r²SCAN single point, with its SCF unconverged (36 atoms, 50 k-points, spin-polarised, cell with vacuum): 23 min on 16 vCPUs (AMD EPYC).", "Together these used 146 vCPU-hours.", "These runs were for 6 cuts of its faces together."]}}